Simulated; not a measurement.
{"formula": "K2Mg(CO3)2", "space_group": "R-3m", "property": "relaxed structure and ground state", "method": {"name": "r²SCAN+D4", "program": "dft", "in_general": "The crystal is relaxed with density functional theory in a plane-wave PAW code, using r²SCAN+D4, with spin. That is r²SCAN, a meta-GGA functional, with the D4 correction for dispersion forces. DFT starts from a learned potential's guess (PET-MAD or PET-OMat) where that lies near the starting structure, and from the starting structure too where the guess goes far. A few collinear magnetic orders are tried wherever a moment survives, and the relaxation keeps the starting symmetry unless such an order lowers it. All this is at 0 K, for perfectly ordered crystals, without zero-point energy, spin–orbit coupling or a Hubbard U. D4 adds an attraction between pairs of atoms, whose strength goes by their elements, their numbers of neighbours and their estimated charges, and a term for triples. For many elements the pairs' strength can change abruptly with the number of neighbours, which put steps of up to 40 meV per atom in the energies of their measured crystals as we scaled the cells. Such steps turned up with Be, Na, Mg, K, Ca, Cr, Mn, Fe, Co, Ni, Rb, Sr, Tc, Ru, Pd, In, Sn, Cs, Ba, Eu, Re, Os, Tl and Pb, though seldom with some of them. Smaller ones, of up to about 7 meV per atom, also turned up with some of the other elements, most often Mo and W."}, "notes": ["The dispersion term of r²SCAN+D4 can change abruptly with an atom's number of neighbours. As we scaled measured crystals' cells, this put steps of up to 29 meV per atom in the energies of some with Mg, and of up to 12 meV per atom in the energies of some with K. We didn't check this crystal or its elements' references for such a step. One could make its cell and energy wrong."], "structure": {"cell": {"a": 5.144, "c": 17.063}, "sites": [["K", "6c", 0, 0, 0.2102], ["Mg", "3a", 0, 0, 0], ["C", "6c", 0, 0, 0.4042], ["O", "18h", 0.1445, 0.8555, 0.5945]], "relaxed_in": "r²SCAN+D4", "starting_structure": "a calculated one from the Materials Project", "before_relaxation": {"space_group": "R-3m", "cell": {"a": 5.16, "c": 17.102}, "sites": [["K", "6c", 0, 0, 0.2105], ["Mg", "3a", 0, 0, 0], ["C", "6c", 0, 0, 0.4041], ["O", "18h", 0.1446, 0.8554, 0.5947]]}}, "values": {"volume_Å3_per_atom": 11.85, "density_g_per_cm3": 2.83, "formation_energy_eV_per_atom": -2.087, "band_gap_eV": 4.9, "least_direct_gap_eV": 4.9, "magnetic_order": "none"}, "notes_on_the_results": {"notes": ["Relaxed K₂Mg(CO₃)₂: space group R-3m, 11 atoms in the primitive cell, 11.85 Å³ per atom, 2.83 g/cm³", "Neighbours: K has 9 O (6 at 2.72 and 3 at 2.89 Å), 4 C (3 at 3.10 and 1 at 3.31 Å) and 3 K at 3.32 Å [3 more O at 3.57 Å]. Mg has 6 O at 2.09 Å [MgO₆ octahedron]. C has 3 O at 1.29 Å and 4 K (3 at 3.10 and 1 at 3.31 Å). O has 1 C at 1.29 Å, 1 Mg at 2.09 Å and 3 K (2 at 2.72 and 1 at 2.89 Å). The shortest K–Mg distance is 3.59 Å.", "Formation energy: −2.087 eV per atom, from bcc K (space group Im-3m), hcp Mg (space group P6_3/mmc), graphite (space group P6_3/mmc) and O₂ molecules.", "Magnetism: no moments survive from a start with parallel spins.", "Band gap (r²SCAN+D4): 4.90 eV, direct, at Γ."]}, "run_times": {"this_calculation": ["r²SCAN+D4 single point, 2 runs (11 atoms): 5 s (320 k-points) and 6 s (108 k-points, spin-polarised) on 4 vCPUs (AMD EPYC).", "r²SCAN+D4 relaxation (11 atoms, 108 k-points, 6 steps): 8 s on 4 vCPUs (AMD EPYC).", "r²SCAN+D4 single point with band energies, 2 runs (11 atoms, 108 k-points): 6 s (bands at 3 k-points) and 12 s (bands at 65 k-points) on 4 vCPUs (AMD EPYC).", "Together these used 2.5 vCPU-minutes."]}}